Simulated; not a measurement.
{"formula": "Tl2Sr(SeO4)2", "space_group": "R-3m", "property": "electronic permittivity and Born charges", "method": {"name": "HSE06 perturbation theory, with the ions held, on the structure from r²SCAN", "program": "dft", "known_error": "In our tests of HSE06 on 19 crystals without moments, the electronic permittivity was typically 2% from the measured one, and at worst 35% too low."}, "notes": ["The indices and the reflectance, at normal incidence, hold well below the gap and above the vibrations, and the polarisability is by Clausius and Mossotti's relation. A single permittivity is a mean over directions, and the single index and the reflectance follow from the mean electronic permittivity. The principal indices are listed lowest first, and the birefringence is their spread.", "Tensors have x along a and y in the plane of a and b, and a Born tensor is that of the atom at its site's listed position, with a row for each direction of the field. An element's sites are numbered in the structure's order.", "The values leave out spin–orbit coupling.", "The remaining notes are on the crystal's structure and ground state.", "The gap in r²SCAN is typically 20 to 30% too narrow, by our tests."], "caution": "Some of these results are doubtful; see the notes after them.", "structure": {"cell": {"a": 5.749, "c": 22.287}, "sites": [["Tl", "6c", 0, 0, 0.2017], ["Sr", "3a", 0, 0, 0], ["Se", "6c", 0, 0, 0.3954], ["O", "6c", 0, 0, 0.3216], ["O", "18h", 0.1566, 0.8434, 0.5802]], "relaxed_in": "r²SCAN", "starting_structure": "a calculated one from the Materials Cloud three-dimensional crystals database, as copied in the data set Massive Atomic Diversity"}, "values": {"electronic_permittivity": 3.37, "refractive_index": 1.84, "principal_refractive_indices": [1.825, 1.825, 1.856], "birefringence": 0.031, "reflectance_below_the_gap": 0.087, "electronic_polarisability_Å3_per_formula_unit": 22.4, "electronic_permittivity_tensor": [[3.33, 0, 0], [0, 3.33, 0], [0, 0, 3.44]], "born_charges_e": [{"site": "Tl", "mean": 1.91, "tensor": [[1.79, 0, 0], [0, 1.79, 0], [0, 0, 2.17]]}, {"site": "Sr", "mean": 2.6, "tensor": [[2.68, 0, 0], [0, 2.68, 0], [0, 0, 2.45]]}, {"site": "Se", "mean": 3.4, "tensor": [[3.49, 0, 0], [0, 3.49, 0], [0, 0, 3.24]]}, {"site": "O1", "mean": -1.58, "tensor": [[-1.16, 0, 0], [0, -1.16, 0], [0, 0, -2.42]]}, {"site": "O2", "mean": -1.68, "tensor": [[-1.96, 0.24, 0.21], [0.24, -1.68, -0.12], [0.31, -0.18, -1.4]]}]}, "ground_state": {"method": "r²SCAN", "program": "dft", "energy_above_hull_meV_per_atom": 0, "magnetic_order": "none"}, "notes_on_the_results": {"notes": ["The structure's stability wasn't tested in HSE06. In r²SCAN a vibration at Γ is imaginary, at 59i cm⁻¹."]}, "run_times": {"this_property": ["HSE06 single point (13 atoms, 16 k-points): 8 s on 16 vCPUs (AMD EPYC).", "HSE06 DFPT permittivity and Born charges with their ground state (13 atoms, 16 k-points, further k-points of its own for the field's response): 43 s on 16 vCPUs (AMD EPYC).", "Together these used 14 vCPU-minutes."]}}